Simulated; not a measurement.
{"formula": "MgCoH3", "space_group": "Pm-3m", "property": "electric field gradients and quadrupole couplings", "method": {"name": "r²SCAN", "program": "dft", "known_error": "In our tests on 74 crystals, none a known magnet or with a U, 83 quadrupole couplings lay typically 10% from the measured ones, but small ones can be far off, and in four salts with nearly degenerate d orbitals Fe's Mössbauer splittings were mostly 1.6 to 3 times too large."}, "notes": ["The gradients are for atoms at rest. Vzz is the tensor's principal value of largest size. A coupling is the size of eQVzz/h, for the isotope's tabulated quadrupole moment Q (Stone, IAEA, INDC(NDS)-0833, 2021).", "The gradients are those of the magnetic state, whose order, uneven filling of the orbitals or slight distortion can give a site a gradient or an asymmetry that the structure's symmetry forbids. Where it makes a site's atoms differ, the largest is given. An NQR line leaves out the hyperfine field of that order, which would split it.", "Our tests had no ²H.", "The remaining notes are on the crystal's structure and ground state.", "r²SCAN can choose the wrong magnetic order, or give one to a crystal that really has none.", "r²SCAN puts the magnetic metals Cr, Fe and Co too low in energy beside many of their compounds, so this crystal's energy above the hull may be too high."], "caution": "The crystal's structure or ground state is in some doubt; see the notes after the results.", "values": {"sites": {"Mg": {"Vzz_1e21_V_per_m2": 0.0}, "Co": {"Vzz_1e21_V_per_m2": 0.0}, "H": {"Vzz_1e21_V_per_m2": 1.18, "asymmetry": 0.0, "Vzz_axis": "along ⟨100⟩ (towards a neighbouring Co)", "isotope": "2H", "quadrupole_coupling_size_MHz": 0.082, "highest_NQR_line_MHz": 0.061}}}, "structure": {"cell": {"a": 3.302}, "sites": [["Mg", "1a", 0, 0, 0], ["Co", "1b", 0.5, 0.5, 0.5], ["H", "3c", 0, 0.5, 0.5]], "relaxed_in": "r²SCAN", "starting_structure": "a calculated one from the Alexandria database"}, "ground_state": {"method": "r²SCAN", "program": "dft", "energy_above_hull_meV_per_atom": 44, "magnetic_order": "antiferromagnetic"}, "notes_on_the_results": {"notes": ["Among the atoms of H, Vzz lies along 3 different directions.", "The remaining notes are on the crystal's structure and ground state.", "Without a U, the gap in r²SCAN of a compound with moments on an open d shell can be several times too narrow."]}, "run_times": {"this_property": ["r²SCAN single point with electric field gradients (10 atoms, 8×8×8 k-mesh, spin-polarised): 11 s on 4 vCPUs (Intel Xeon)."]}}